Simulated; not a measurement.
{"material": "amorphous Al₅₂Ge₄₈ oxide", "family": "silicate glasses and oxynitrides", "design": {"base": "Al", "second": "Ge", "second_percent": 48, "third": null, "third_percent": 0, "fourth": null, "fourth_percent": 0, "nitrogen": 0}, "nominal_atomic_percent": {"Al": 18.98, "Ge": 17.52, "O": 63.5}, "method": "One cell of this glass, which learned potentials quenched from the melt and DFT then relaxed. One cell's values scatter about the glass's. Springs kept the hot anions from pairing. So fast a quench leaves more disorder than a real glass has, and the composition may really crystallise or unmix. VASP then calculated the cells in r²SCAN+rVV10 at one k-point, without spin. A cell counts as relaxed if no force is over 0.15 eV/Å. A learned potential proposes how the ions follow a strain or a field, and directions in which it slides are pinned. That can leave one cell's modulus a fifth too high. The moduli are Voigt's averages, an upper bound. Neighbours are counted within 1.32 times the cation's usual distance to its three nearest anions, and their means are over the cations. The mean bond length averages each kind of bond's median. The formation energy is from the elements' crystals and molecules, whose runs had their own cutoff and k-meshes, with no correction. The electrons' responses are plain r²SCAN's. The spectrum is of independent electrons on a finer mesh, with the empty bands raised by HSE06's shift. Tauc's line is fitted where α is 30,000 to 200,000 per cm, and no gap is given where it ends well below the cells' lowest transitions. The index is at 633 nm, from ε∞ in a finite field, with that spectrum's dispersion.", "check_against_measurements": {"summary": "Against measurements on dense films and bulk glasses of oxides and oxynitrides, this method's mean error, and its root-mean-square error in a change, were: density 1% low and 5% (45 cases); Young's modulus 18% low and 21% (29 cases); index 1% high and 3% (34 cases); dielectric constant κ 3% low and 37% (76 cases); Tauc gap 13% low and 23% (31 cases, and 1 with no value). Over amorphous materials of all sorts, they were 1% high and 2% for 50 bond lengths, and 1% high and 13% for 53 coordination numbers. No formation energy or thermal conductivity was compared.", "properties": {"density": {"bar": "met", "least_change_taken_as_resolved": "12%"}, "Young's modulus": {"bar": "missed, with an error in a change of 21% (23% among films), against a bar of 11% and 64% for predicting no change", "least_change_taken_as_resolved": "26%"}, "refractive index": {"bar": "missed, with an error in a change of 4.1% among films, against a bar of 3.5% and 19% for predicting no change", "least_change_taken_as_resolved": "7%"}, "dielectric constant κ": {"bar": "missed, with an error in a change of 37% (45% among films), against a bar of 15% and 90% for predicting no change", "least_change_taken_as_resolved": "45%"}, "Tauc gap": {"bar": "missed, with an error in a change of 23%, against a bar of 9% and 39% for predicting no change", "least_change_taken_as_resolved": "26%"}, "mean bond length": {"bar": "missed, with an error in a change of 2.7% among films, against a bar of 2% and 22% for predicting no change", "least_change_taken_as_resolved": "4%"}, "mean coordination number": {"bar": "missed, with an error in a change of 13% (15% among films), against a bar of 10% and 69% for predicting no change", "least_change_taken_as_resolved": "17%"}}}, "atoms_in_the_cell": {"Al": 18, "Ge": 17, "O": 61}, "density_g_per_cm3": 3.848, "youngs_modulus_gpa": 113.733, "mean_coordination": 4.629, "mean_bond_length_angstrom": 1.805, "formation_energy_ev_per_atom": -2.426, "static_dielectric_constant": 8.611, "refractive_index": 1.718, "tauc_gap_ev": 4.507, "bulk_modulus_gpa": 99.964, "shear_modulus_gpa": 43.397, "electronic_dielectric_constant": 2.895, "hse06_gap_between_levels_at_gamma_ev": 4.582, "failures": [], "structure_from_the_learned_potential": {"cubic_cell_side_angstrom": 10.501, "positions_angstrom": {"Al": [[9.609, 4.599, 0.983], [8.383, 3.947, 3.433], [1.234, 10.397, 10.135], [2.969, 3.28, 2.169], [6.956, 6.116, 4.555], [1.638, 0.322, 5.39], [8.003, 6.566, 7.632], [0.48, 2.116, 2.206], [2.486, 8.519, 7.478], [2.642, 2.763, 4.931], [1.45, 3.182, 9.773], [8.351, 0.925, 3.709], [2.195, 6.167, 5.052], [10.299, 6.846, 3.008], [9.566, 5.539, 5.404], [8.829, 0.703, 8.239], [4.027, 8.746, 9.967], [1.146, 7.264, 0.542]], "Ge": [[7.668, 8.668, 2.731], [4.566, 2.644, 9.959], [3.043, 4.103, 7.458], [9.754, 2.299, 6.032], [4.822, 0.546, 1.604], [10.24, 8.613, 8.549], [2.941, 0.953, 8.121], [6.249, 9.322, 7.602], [4.641, 6.818, 6.957], [7.103, 10.019, 0.007], [6.765, 4.975, 10.169], [5.786, 2.783, 4.039], [0.434, 9.684, 2.672], [0.122, 5.205, 8.62], [4.173, 6.215, 1.054], [4.535, 7.513, 3.796], [4.791, 0.222, 4.896]], "O": [[8.812, 5.731, 3.593], [8.693, 7.894, 8.55], [2.689, 9.761, 9.25], [6.309, 0.869, 0.769], [7.426, 8.61, 0.994], [8.47, 0.329, 9.911], [4.489, 1.205, 8.945], [3.964, 2.078, 1.073], [0.982, 1.942, 5.752], [3.161, 0.994, 4.836], [3.406, 4.752, 1.419], [0.486, 6.332, 4.642], [7.644, 5.286, 8.729], [1.333, 4.007, 8.068], [7.443, 2.392, 3.291], [9.773, 5.624, 7.224], [5.0, 9.753, 6.455], [2.382, 10.25, 6.904], [0.855, 7.983, 7.409], [0.435, 8.769, 10.226], [7.865, 4.86, 1.017], [4.098, 3.376, 3.765], [7.234, 10.203, 3.329], [10.388, 10.351, 8.276], [9.249, 2.318, 7.68], [4.336, 9.226, 3.988], [6.67, 4.414, 4.151], [1.087, 8.078, 2.185], [5.765, 1.69, 5.436], [2.987, 7.252, 6.239], [5.063, 1.062, 3.215], [6.114, 3.334, 9.958], [9.387, 3.765, 5.079], [1.206, 0.311, 1.373], [6.323, 7.517, 7.414], [10.225, 4.018, 9.905], [3.966, 7.911, 8.302], [1.739, 2.708, 3.363], [3.016, 6.663, 3.637], [3.243, 3.66, 9.379], [4.433, 5.173, 7.565], [1.613, 1.481, 9.242], [9.398, 8.444, 3.016], [8.022, 6.299, 5.898], [5.167, 6.995, 2.229], [5.827, 9.328, 9.383], [9.68, 3.392, 2.269], [8.946, 0.97, 5.315], [0.052, 6.023, 1.436], [3.234, 2.405, 6.955], [6.808, 7.658, 3.795], [1.007, 9.699, 4.307], [4.192, 9.58, 1.037], [9.86, 0.757, 2.772], [3.033, 7.366, 0.305], [0.956, 6.388, 9.499], [7.581, 10.322, 7.396], [2.481, 4.485, 5.706], [5.387, 6.051, 10.282], [1.491, 2.987, 0.991], [5.245, 6.541, 5.225]]}}, "structure_relaxed_by_dft": {"cubic_cell_side_angstrom": 10.518, "positions_angstrom": {"Al": [[9.688, 4.616, 1.008], [8.436, 3.91, 3.45], [1.083, 10.437, 10.024], [2.977, 3.274, 2.164], [6.932, 6.09, 4.541], [1.668, 0.336, 5.355], [7.954, 6.612, 7.617], [0.491, 2.076, 2.166], [2.477, 8.581, 7.495], [2.666, 2.775, 4.933], [1.542, 3.213, 9.795], [8.364, 0.893, 3.717], [2.214, 6.181, 5.081], [10.357, 6.849, 3.067], [9.556, 5.546, 5.41], [8.916, 0.634, 8.292], [3.954, 8.777, 9.958], [1.131, 7.276, 0.632]], "Ge": [[7.679, 8.67, 2.734], [4.657, 2.604, 10.0], [3.121, 4.134, 7.477], [9.808, 2.284, 6.03], [4.741, 0.502, 1.622], [10.298, 8.383, 8.742], [2.962, 0.964, 8.114], [6.274, 9.38, 7.625], [4.644, 6.872, 6.953], [7.088, 10.078, 10.512], [6.812, 5.0, 10.166], [5.813, 2.757, 3.998], [0.416, 9.71, 2.618], [0.01, 5.183, 8.644], [4.154, 6.211, 0.981], [4.532, 7.511, 3.758], [4.83, 0.228, 4.923]], "O": [[8.869, 5.703, 3.613], [8.649, 7.944, 8.514], [2.627, 9.778, 9.22], [6.227, 0.844, 0.79], [7.462, 8.689, 0.993], [8.405, 0.482, 9.954], [4.523, 1.179, 8.966], [3.982, 2.086, 1.094], [1.02, 1.957, 5.738], [3.203, 1.004, 4.85], [3.448, 4.738, 1.392], [0.498, 6.334, 4.698], [7.639, 5.295, 8.693], [1.459, 4.246, 8.204], [7.479, 2.358, 3.261], [9.763, 5.62, 7.206], [4.978, 9.872, 6.55], [2.345, 10.288, 6.892], [0.865, 8.0, 7.451], [0.424, 8.774, 10.405], [7.976, 5.009, 0.948], [4.117, 3.351, 3.743], [7.25, 10.141, 3.486], [10.418, 10.234, 8.554], [9.409, 2.23, 7.711], [4.397, 9.221, 4.051], [6.694, 4.401, 4.077], [1.124, 8.086, 2.261], [5.808, 1.705, 5.434], [2.998, 7.31, 6.235], [5.11, 1.024, 3.221], [6.197, 3.331, 10.094], [9.382, 3.759, 5.112], [1.13, 0.352, 1.293], [6.316, 7.573, 7.384], [10.294, 3.99, 9.943], [3.95, 7.933, 8.319], [1.758, 2.667, 3.353], [3.031, 6.617, 3.639], [3.347, 3.627, 9.384], [4.502, 5.212, 7.557], [1.632, 1.535, 9.206], [9.416, 8.428, 2.98], [7.989, 6.292, 5.889], [5.055, 7.153, 2.11], [5.82, 9.349, 9.401], [9.709, 3.377, 2.26], [9.0, 0.966, 5.305], [0.187, 5.965, 1.54], [3.261, 2.434, 6.963], [6.781, 7.553, 3.656], [0.997, 9.78, 4.256], [4.051, 9.589, 1.026], [9.828, 0.736, 2.728], [2.951, 7.304, 0.204], [0.404, 6.586, 9.561], [7.656, 10.327, 7.394], [2.509, 4.501, 5.728], [5.41, 6.059, 10.262], [1.521, 2.999, 0.991], [5.247, 6.546, 5.209]]}}, "run_times": ["melt and quench on the learned potential PET-MAD-S 1.6 (with VASP's single points, to correct its pressure), 6 runs (96 to 104 atoms): 2,809 to 8,123 s each on 4 vCPUs (AMD EPYC, Intel Xeon).", "r²SCAN+rVV10 relaxation in VASP, 6 runs (96 to 104 atoms): 412 to 885 s each on 16 vCPUs (AMD EPYC, Intel Xeon).", "r²SCAN response to a field in VASP, 4 runs (96 to 104 atoms): 817 to 3,990 s each on 16 vCPUs (AMD EPYC, Intel Xeon).", "r²SCAN+rVV10 force constants in VASP, 4 runs (96 to 104 atoms): 842 to 1,398 s each on 16 vCPUs (AMD EPYC, Intel Xeon).", "r²SCAN+rVV10 elastic constants in VASP, 6 runs (96 to 104 atoms): 1,386 to 1,906 s each on 16 vCPUs (AMD EPYC, Intel Xeon).", "HSE06 levels in VASP, 4 runs (96 to 104 atoms): 185 to 271 s each on 16 vCPUs (AMD EPYC, Intel Xeon).", "r²SCAN optical spectrum in VASP, 4 runs (96 to 104 atoms): 464 to 1,073 s each on 16 vCPUs (AMD EPYC, Intel Xeon)."]}